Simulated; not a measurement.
{"formula": "FeNiAl12", "space_group": "Amm2", "property": "Bader charges", "method": {"name": "r²SCAN, with Bader's analysis of the density", "program": "our DFT code", "known_error": "In our tests on over 100 crystals, our DFT code's and VASP's mean charges of an element differed by 0.01 e in the median, and by about 0.3 e at most, in perchlorates, where our DFT code's match a calculation with all the electrons."}, "notes": ["Sites are numbered by element in the order of the structure's list, and are given only where an element's atoms differ by 0.05 e or more.", "A Bader charge is not an oxidation state: in a salt it's usually smaller, and in an alloy it also counts how the atoms share the space.", "Our own script averages the atoms' charges, and gives any maximum of the density on a bond between two like atoms of a non-metal or metalloid to those atoms.", "Electrons between the atoms, as in an electride, count as an atom's unless the density has a maximum there.", "The remaining notes are on the crystal's structure and ground state.", "r²SCAN puts the magnetic metals Cr, Fe and Co too low in energy beside many of their compounds, so one that has been made can seem unstable, most of all where that element is among its competing phases."], "caution": "The crystal's structure or ground state is in some doubt; see the notes after the results.", "values": {"mean_charges_e": {"Fe": -4.61, "Ni": -3.74, "Al": 0.7}, "charges_of_unlike_sites_e": {"Al1": 0.58, "Al2": 0.39, "Al3": 0.99, "Al4": 0.89, "Al5": 0.66}, "mean_basin_volumes_Å3": {"Fe": 30.6, "Ni": 27.1, "Al": 12.4}}, "structure": {"cell": {"a": 8.7, "b": 7.417, "c": 6.415}, "sites": [["Fe", "2a", 0, 0, 0], ["Ni", "2b", 0.5, 0, 0.0714], ["Al", "4c", 0.1503, 0, 0.6865], ["Al", "4c", 0.3489, 0, 0.3945], ["Al", "4d", 0, 0.1804, 0.3321], ["Al", "4e", 0.5, 0.1824, 0.7429], ["Al", "8f", 0.2479, 0.1791, 0.0375]], "relaxed_in": "r²SCAN", "starting_structure": "a guess, made by putting other elements into another crystal's structure, and relaxing or resizing it with learned potentials"}, "ground_state": {"method": "r²SCAN", "program": "our DFT code", "energy_above_hull_meV_per_atom": 52, "magnetic_order": "ferromagnetic", "kind_of_order_is_decided_in_this_method": false}, "notes_on_the_results": {"notes": ["The remaining notes are on the crystal's structure and ground state.", "The magnetic order is undecided, since the lowest states are too close to rank with confidence. DFT often gives a metal weak moments that the real one lacks, so this one's may not be real."]}, "run_times": {"this_property": ["Our DFT code, r²SCAN single point with Bader charges (14 atoms, 500 k-points, spin-polarised): 1.8 min on 16 vCPUs (AMD EPYC)."]}}